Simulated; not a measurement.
{"formula": "ThP2S6", "space_group": "P4_2/m", "property": "effective masses", "method": {"name": "r²SCAN+rVV10 without spin–orbit coupling or phonons, as the bare bands' conductivity masses, averaged over each edge's carriers at 300 K", "program": "The DFT code and BoltzTraP2 26.3.1", "known_error": "We have no test on the bands of thorium, whose masses depend strongly on the functional."}, "notes": ["A carrier's mass is the harmonic mean over directions.", "The distance to the next band is the least at one k-point, among the states within 0.1 eV of the edge.", "In reality an actinide's 5f bands are much changed by spin–orbit coupling and by correlation, which are left out, so the figures for any edge that is made of them are only a rough guide.", "Coordinates of k are in the reciprocal axes of the conventional cell.", "The remaining notes are on the crystal's structure and ground state.", "The gap in r²SCAN+rVV10 is typically 20 to 30% too narrow, by our tests."], "caution": "Some of these results are doubtful; see the notes after them.", "structure": {"cell": {"a": 6.887, "c": 9.926}, "sites": [["Th", "2e", 0, 0, 0.25], ["P", "4j", 0.0631, 0.3501, 0], ["S", "4j", 0.1787, 0.8237, 0], ["S", "8k", 0.2205, 0.3251, 0.1697]], "relaxed_in": "r²SCAN+rVV10", "starting_structure": "a calculated one from the Materials Project"}, "values": {"electron_mass_mₑ": 2.4, "electron_masses_by_direction_mₑ": {"in the ab plane": 3.1, "along c": 1.6}, "electron_density_of_states_mass_mₑ": 4.5, "effective_density_of_conduction_states_at_300_K_per_cm3": 2.4e+20, "conduction_bottom_at": "near k = (0.04, 0.18, 0)", "distance_to_the_next_conduction_band_eV": 0.0, "hole_mass_mₑ": 3.0, "hole_masses_by_direction_mₑ": {"in the ab plane": 2.3, "along c": 6.3}, "hole_density_of_states_mass_mₑ": 6.0, "effective_density_of_valence_states_at_300_K_per_cm3": 3.7e+20, "valence_top_at": "R", "distance_to_the_next_valence_band_eV": 0.0}, "ground_state": {"method": "r²SCAN+rVV10", "program": "dft", "energy_above_hull_meV_per_atom": 0, "magnetic_order": "none"}, "notes_on_the_results": {"notes": ["HSE06 puts the conduction bottom at M, so the electrons' masses may differ from these."]}, "run_times": {"this_property": ["r²SCAN+rVV10 single point with band energies, 5 runs (18 atoms, 36 k-points): from 7 s (bands at 22 k-points) to 32 s (bands at 320 k-points) on 16 vCPUs (AMD EPYC), summing to 1.9 min.", "r²SCAN+rVV10 single point with band energies, 2 runs (18 atoms, 36 k-points): 12 s (bands at 3 k-points) and 13 s (bands at 1 k-point) on 4 vCPUs (AMD EPYC).", "BoltzTraP2, band interpolation and Boltzmann transport (18 atoms, 8 bands, 390 irreducible k-points): 8 s on 4 vCPUs (AMD EPYC).", "Together these used 32 vCPU-minutes."]}}